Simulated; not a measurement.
{"formula": "Ag8SiS6", "space_group": "Pna2_1", "property": "relaxed structure and ground state", "method": {"name": "PBE", "program": "VASP 6.6.1", "in_general": "The crystal is relaxed with density functional theory in VASP, a plane-wave PAW code, using PBE, a GGA functional, with spin. DFT starts from a learned potential's guess (PET-MAD or PET-OMat) where that lies near the starting structure, and from the starting structure too where the guess goes far. A few collinear magnetic orders are tried wherever a moment survives, and the relaxation keeps the starting symmetry unless such an order lowers it. All this is at 0 K, for perfectly ordered crystals, without zero-point energy, spin–orbit coupling, a Hubbard U or long-range dispersion forces. VASP gives the energies, forces and stresses, and our own optimiser moves the atoms and the cell, with the stress corrected for the finite cutoff."}, "structure": {"cell": {"a": 15.179, "b": 7.596, "c": 10.692}, "sites": [["Ag", "4a", 0.0147, 0.0194, 0], ["Ag", "4a", 0.0656, 0.2402, 0.2209], ["Ag", "4a", 0.0651, 0.5704, 0.9094], ["Ag", "4a", 0.0896, 0.6275, 0.5709], ["Ag", "4a", 0.129, 0.2823, 0.7519], ["Ag", "4a", 0.2295, 1.0083, 0.9799], ["Ag", "4a", 0.2352, 0.8844, 0.5859], ["Ag", "4a", 0.239, 0.6255, 0.7932], ["Si", "4a", 0.1233, 0.7412, 0.2356], ["S", "4a", 0.009, 0.7342, 0.1171], ["S", "4a", 0.1127, 0.8151, 0.755], ["S", "4a", 0.1202, 0.5119, 0.3559], ["S", "4a", 0.1228, 0.2672, -0.0113], ["S", "4a", 0.1256, 0.9714, 0.3547], ["S", "4a", 0.2378, 0.7314, 0.1178]], "relaxed_in": "PBE", "starting_structure": "a measured one from the Crystallography Open Database", "before_relaxation": {"space_group": "Pna2_1", "cell": {"a": 15.024, "b": 7.428, "c": 10.533}, "sites": [["Ag", "4a", 0.0158, 0.0078, 0], ["Ag", "4a", 0.0637, 0.2269, 0.2363], ["Ag", "4a", 0.0714, 0.5629, 0.9174], ["Ag", "4a", 0.0784, 0.5937, 0.5898], ["Ag", "4a", 0.1269, 0.2193, 0.7771], ["Ag", "4a", 0.2237, 0.9933, 0.9751], ["Ag", "4a", 0.2279, 0.8862, 0.5801], ["Ag", "4a", 0.2399, 0.6138, 0.7905], ["Si", "4a", 0.1235, 0.7294, 0.2498], ["S", "4a", 0.01, 0.7291, 0.1302], ["S", "4a", 0.114, 0.811, 0.7609], ["S", "4a", 0.1222, 0.4943, 0.3654], ["S", "4a", 0.1227, 0.2663, 0.0009], ["S", "4a", 0.1277, 0.9569, 0.3667], ["S", "4a", 0.2358, 0.7335, 0.1281]]}}, "values": {"volume_Å3_per_atom": 20.55, "density_g_per_cm3": 5.84, "formation_energy_eV_per_atom": -0.201, "band_gap_eV": 0.78, "least_direct_gap_eV": 0.78, "magnetic_order": "none"}, "measured": ["Measured at an unlisted temperature: a = 15.024 Å, b = 7.428 Å and c = 10.533 Å (Zeitschrift für Naturforschung B 32, 373, 1977; COD 7209375). The relaxed volume is 4.9% larger. In the measured cell, the relaxed fractional coordinates put the farthest atom 0.50 Å from its measured place. One Ag atom's 2 nearest Ag in the measured crystal lie at a mean of 3.09 Å, and in the relaxed one the same atoms lie at a mean of 3.41 Å. Either the calculation or the measurement may be at fault, since published coordinates are often much less sure than the cell."], "notes_on_the_results": {"notes": ["Relaxed Ag₈SiS₆: space group Pna2_1, 60 atoms in the primitive cell, 20.55 Å³ per atom, 5.84 g/cm³", "Neighbours: Ag1 and Ag6 have 4 S (3 at 2.50 to 2.64 and 1 at 3.33 to 3.39 Å) and 3 Ag at 3.00 to 3.27 Å [AgS₄, with angles of 85 to 134°; more S from 3.57 Å]. Ag2 has 4 S (1 at 2.64, 2 at 2.65 and 1 at 2.76 Å) and 4 Ag at 3.00 to 3.19 Å [AgS₄ tetrahedron, angles 99 to 117°]. Ag3 has 4 S at 2.59 to 2.94 Å and 4 Ag at 2.93 to 3.28 Å. Ag4 has 3 S (1 at 2.46, 1 at 2.50 and 1 at 3.17 Å, the nearest two 156° apart) and 7 Ag at 2.95 to 3.31 Å [2 more S at 3.44 to 3.53 Å]. Ag5 has 3 S (1 at 2.51, 1 at 2.54 and 1 at 2.55 Å) and 2 Ag at 2.93 and 3.13 Å [AgS₃, with angles of 109, 122 and 126°]. Ag7 has 4 S (3 at 2.55 to 2.69 and 1 at 3.05 Å) and 3 Ag (1 at 2.95, 1 at 2.96 and 1 at 3.12 Å) [AgS₄, with angles of 88, 102, 105 and 143°]. Ag8 has 2 S at 2.43 and 2.45 Å (171° apart) and 4 Ag at 2.95 to 3.19 Å. Si has 4 S (2 at 2.15, 1 at 2.16 and 1 at 2.17 Å) [SiS₄ tetrahedron]. S1 and S5 have 1 Si at 2.15 to 2.16 Å and 4 Ag (3 at 2.45 to 2.68 and 1 at 3.05 to 3.17 Å). S2 has 7 Ag (5 at 2.43 to 2.76 and 2 at 3.33 to 3.39 Å). S3 has 1 Si at 2.17 Å and 4 Ag at 2.50 to 2.94 Å. S4 has 6 Ag at 2.50 to 2.64 Å. S6 has 1 Si at 2.15 Å and 3 Ag (1 at 2.51, 1 at 2.57 and 1 at 2.69 Å). The shortest Ag–Si distance is 3.64 Å.", "DFT ends in this structure both from the starting structure and from a learned potential's guess.", "Formation energy: −0.201 eV per atom, from fcc Ag (space group Fm-3m), Si (space group Fd-3m) and orthorhombic S₈ (space group Fddd).", "Magnetism: no moments survive from a start with parallel spins.", "Band gap (PBE): 0.78 eV, direct, at Γ."]}, "run_times": {"this_calculation": ["The learned potential PET-MAD, first guess at the structure, which DFT may not use (60 atoms): 17 s on 4 vCPUs (Intel Xeon).", "VASP, PBE single point, 5 runs (60 atoms): from 9.7 min (4 k-points, spin-polarised, light settings) to 38 min (32 k-points) on 32 vCPUs, summing to 1.9 h.", "The learned potential PET-OMat, finite-difference Hessian to precondition DFT's relaxation, 2 runs (60 atoms): 23 to 32 s each on 4 vCPUs (AMD EPYC).", "VASP, PBE relaxation, 2 runs (60 atoms): 57 min (4 k-points, 10 steps) and 63 min (12 k-points, 5 steps) on 32 vCPUs (AMD EPYC).", "VASP, PBE single point with band energies (60 atoms, 16 k-points, bands at 46 k-points): 71 min on 32 vCPUs (AMD EPYC).", "Together these used 163 vCPU-hours."]}}